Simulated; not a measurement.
{"material": "amorphous Ge₃₇Sb₂₉Se₂₆S₈", "family": "selector and phase-change alloys", "design": {"base": "Ge", "second": "S", "second_percent": 8, "third": "Sb", "third_percent": 29, "fourth": "Se", "fourth_percent": 26}, "nominal_atomic_percent": {"Ge": 37.0, "S": 8.0, "Sb": 29.0, "Se": 26.0}, "method": "A learned potential (a NEP) cooled 6 melts of about 100 atoms (starting temperature 1200 K) at 0.7 K/ps, under 0.3 GPa, and another, PET-MAD, annealed them. r²SCAN+rVV10 then relaxed each glass's atoms and volume at 0 K. The melts were cooled under a load, which was chosen to bring six trial glasses near their measured densities. So fast a quench leaves more disorder than a real glass has, and the composition may really crystallise or unmix. The cells were relaxed in r²SCAN+rVV10 at one k-point, without spin, first by VASP and then more tightly by our DFT code, which moved a cell's atoms by up to 0.40 Å. The density, the neighbours, the spectrum and HSE06's levels are our DFT code's, of the cells as it left them. The moduli, the formation energy and any dielectric constant are VASP's, of the cells as VASP had left them. A cell counts as relaxed if no force is over 0.15 eV/Å. A learned potential proposes how the ions follow a strain or a field, and directions in which it slides are pinned. That can leave one cell's modulus a fifth too high. The moduli are Voigt's averages, an upper bound. Neighbours are counted within 0.4 Å of the sum of their covalent radii but not across four-membered rings, and their means are over the atoms. The mean bond length averages each kind of bond's median. The formation energy is from the elements' crystals and molecules, whose runs had their own cutoff and k-meshes, with no correction. The electrons' responses are plain r²SCAN's. The spectrum is our DFT code's, of independent electrons on a 2×2×2 mesh, with the empty bands raised by HSE06's shift. Tauc's line is fitted where α is 100,000 to 400,000 per cm. The index is at 1550 nm, from that spectrum alone. The index leaves out the defects' absorption, below the Tauc gap or under 0.25 eV in r²SCAN. A nearly gapless cell's index can be a fifth from the others'. In plain r²SCAN the mean gap of the cells is 0.46 eV at Γ, but 0.19 eV on the spectrum's mesh, so a gap at Γ can overstate a cell's band gap.", "check_against_measurements": {"summary": "Against measurements on chalcogenide films and glasses, this method's mean error, and its root-mean-square error in a change, were: density 3% low and 4% (32 cases, and 1 with no value); Young's modulus 14% low and 20% (32 cases); index 7% high and 11% (18 cases); dielectric constant κ 4% high and 24% (8 cases, and 2 with no value); Tauc gap 22% low and 29% (27 cases). Over amorphous materials of all sorts, they were 1% high and 2% for 50 bond lengths, and 1% high and 13% for 53 coordination numbers. Between like materials the Tauc gap did no better than predicting no change. There were too few cases to judge dielectric constant κ. No formation energy or thermal conductivity was compared. The check didn't have our DFT code's relaxation, spectra and levels, so the errors with those are untested.", "properties": {"density": {"bar": "met", "least_change_taken_as_resolved": "10%"}, "Young's modulus": {"bar": "missed, with an error in a change of 20%, against a bar of 13% and 44% for predicting no change", "least_change_taken_as_resolved": "22%"}, "refractive index": {"bar": "missed, with an error in a change of 11%, against a bar of 3.5% and 22% for predicting no change", "least_change_taken_as_resolved": "13%"}, "mean bond length": {"bar": "missed, with an error in a change of 2.7% among films, against a bar of 2% and 22% for predicting no change", "least_change_taken_as_resolved": "4%"}, "mean coordination number": {"bar": "missed, with an error in a change of 13% (15% among films), against a bar of 10% and 69% for predicting no change", "least_change_taken_as_resolved": "17%"}}, "failed": {"Tauc gap, between like materials": "an error in a change of 29%, against a bar of 9% and 24% for predicting no change"}}, "density_g_per_cm3": {"mean": 5.106, "standard_error": 0.031, "cells": 6}, "youngs_modulus_gpa": null, "refractive_index": {"mean": 4.243, "standard_error": 0.079, "cells": 6}, "tauc_gap_ev": {"mean": 0.528, "standard_error": 0.061, "cells": 6}, "mean_coordination": {"mean": 3.077, "standard_error": 0.021, "cells": 6}, "mean_bond_length_angstrom": {"mean": 2.57, "standard_error": 0.005, "cells": 6}, "formation_energy_ev_per_atom": {"mean": -0.026, "standard_error": 0.003, "cells": 6}, "reuss_lower_bound_on_youngs_modulus_gpa": null, "neighbours": {"Ge": {"Ge": {"number": 1.198, "median_distance_angstrom": 2.49}, "S": {"number": 0.378, "median_distance_angstrom": 2.281}, "Sb": {"number": 1.0, "median_distance_angstrom": 2.701}, "Se": {"number": 1.207, "median_distance_angstrom": 2.431}}, "S": {"Ge": {"number": 1.75, "median_distance_angstrom": 2.281}, "Sb": {"number": 0.5, "median_distance_angstrom": 2.535}}, "Sb": {"Ge": {"number": 1.276, "median_distance_angstrom": 2.701}, "S": {"number": 0.138, "median_distance_angstrom": 2.535}, "Sb": {"number": 1.322, "median_distance_angstrom": 2.896}, "Se": {"number": 0.443, "median_distance_angstrom": 2.651}}, "Se": {"Ge": {"number": 1.718, "median_distance_angstrom": 2.431}, "Sb": {"number": 0.494, "median_distance_angstrom": 2.651}}}, "spectrum": {"note": "Near and below the gap it includes the defect states that so fast a quench leaves. There one cell's transition can dominate, and so coarse a mesh can exaggerate it. Points that those lowest transitions dominate are left out.", "photon_energy_ev": [1.0, 1.5, 2.0, 2.5, 3.0, 3.5], "epsilon_2": [7.172, 9.346, 12.387, 14.527, 14.751, 14.615]}, "each_cells_hse06_gap_between_levels_at_gamma_ev": [0.767, 0.407, 0.496, 0.753, 0.623, 0.882], "hse06_shift_of_the_spectrum_ev": 0.274, "each_cells_refractive_index": [4.065, 4.325, 4.134, 4.406, 4.511, 4.078], "notes_on_the_results": {"why_null": "Values of youngs_modulus_gpa and reuss_lower_bound_on_youngs_modulus_gpa that aren't known to be sound are left out.", "remarks": ["Cell 1 gave no response to a field. As VASP had left it, its Born charges missed their sum rule by over 0.1 e an atom, as a stalled run's can, and it is left out.", "Cell 2 gave no response to a field. The electrons didn't reach self-consistency.", "Cell 3 gave no response to a field. As VASP had left it, its ε∞ was very uneven or far too large, as a level in the gap can make it, and is left out.", "Cell 4 gave no response to a field. As VASP had left it, its Born charges missed their sum rule by over 0.1 e an atom, as a stalled run's can, and it is left out.", "HSE06's highest filled and lowest empty levels at Γ may be a defect's.", "HSE06's shift is how much further apart it puts the six levels on each side of the gap, on average, than r²SCAN does.", "Tauc's line is fitted to the cells' mean r²SCAN spectrum of independent electrons, raised by HSE06's shift, where α is 100,000 to 400,000 cm⁻¹.", "The cells that have a spectrum have a mean density of 5.106 g/cm³.", "These cells' mean spectrum absorbs at the index's wavelength (α is about 60,000 cm⁻¹), so that figure is the real part."]}, "run_times": ["melt and quench on a learned NEP in LAMMPS, and an anneal on PET-MAD-S 1.6, 6 runs (97 to 103 atoms): 1,016 to 1,079 s each on 4 vCPUs (AMD EPYC).", "r²SCAN+rVV10 relaxation in our DFT code, 6 runs (97 to 103 atoms): 100 to 353 s each on 8 vCPUs (AMD EPYC).", "r²SCAN optical spectrum and HSE06 levels in our DFT code, 6 runs (97 to 103 atoms): 82 to 325 s each on 16 vCPUs (AMD EPYC, Intel Xeon)."]}